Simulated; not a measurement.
{"formula": "C12H16BrNO3", "space_group": "P-1", "property": "effective masses", "method": {"name": "r²SCAN+rVV10 without spin–orbit coupling or phonons, as the bare bands' conductivity masses, averaged over each edge's carriers at 300 K", "program": "The DFT code and BoltzTraP2 26.3.1"}, "notes": ["A carrier's mass is the harmonic mean over directions.", "The distance to the next band is the least at one k-point, among the states within 0.1 eV of the edge.", "A density-of-states mass gives the effective density of states at 300 K, and can lie under the conductivity mass where a band isn't parabolic.", "Values are capped at 50 mₑ. A heavier mass is only rough, and the interpolation's noise can make it far too light.", "Coordinates of k are in the reciprocal axes of the conventional cell.", "The remaining notes are on the crystal's structure and ground state.", "In a crystal of molecules, the gap in r²SCAN+rVV10 was typically 35 to 45% narrower than by G₀W₀ in our tests."], "caution": "Some of these results are doubtful; see the notes after them.", "values": {"electron_mass_mₑ": 5.7, "electron_masses_by_direction_mₑ": {"at 3° from b": 2.4, "at 23° from [1−11]": 14, "at 16° from [10−1]": 24}, "electron_density_of_states_mass_mₑ": 5.6, "effective_density_of_conduction_states_at_300_K_per_cm3": 3.3e+20, "conduction_bottom_at": "Γ", "distance_to_the_next_conduction_band_eV": 0.17, "hole_mass_mₑ": "over 50", "hole_masses_by_direction_mₑ": {"along b": "over 50", "at 13° from [10−1]": "over 50", "at 19° from [1−11]": "over 50"}, "hole_density_of_states_mass_mₑ": 24, "effective_density_of_valence_states_at_300_K_per_cm3": 2.9e+21, "valence_top_at": "zone-boundary point k = (0.5, 0, −0.5)", "distance_to_the_next_valence_band_eV": 0.01}, "structure": {"cell": {"a": 7.975, "b": 9.009, "c": 9.109, "alpha": 71.52, "beta": 86.9, "gamma": 72.32}, "sites": [["C", "2i", -0.0028, 0.2961, 0.489], ["C", "2i", 0.0598, 0.2252, 0.2397], ["C", "2i", 0.1364, 0.2324, 0.3853], ["C", "2i", 0.1976, 0.4938, 0.2618], ["C", "2i", 0.2628, 0.0672, 0.4737], ["C", "2i", 0.2844, 0.7495, 0.1748], ["C", "2i", 0.3067, 0.7823, 0.0008], ["C", "2i", 0.3759, 0.3383, 0.9309], ["C", "2i", 0.4282, 0.7884, 0.2458], ["C", "2i", 0.4143, 0.3554, 0.7632], ["C", "2i", 0.4932, 0.7271, 0.9601], ["C", "2i", 0.5085, 0.5009, 0.295], ["H", "2i", -0.014, 0.1362, 0.2736], ["H", "2i", 0.0288, 0.6562, 0.8266], ["H", "2i", 0.0589, 0.3008, 0.5907], ["H", "2i", 0.083, 0.7869, 0.4722], ["H", "2i", 0.0903, 0.5829, 0.5726], ["H", "2i", 0.1642, 0.1834, 0.1662], ["H", "2i", 0.1503, 0.81, 0.1981], ["H", "2i", 0.1936, -0.025, 0.5123], ["H", "2i", 0.2214, 0.7342, 0.9516], ["H", "2i", 0.2398, 0.3834, 0.9591], ["H", "2i", 0.3212, 0.0742, 0.5757], ["H", "2i", 0.2968, 0.3776, 0.6942], ["H", "2i", 0.3677, 0.0278, 0.4001], ["H", "2i", 0.4025, 0.7825, 0.3659], ["H", "2i", 0.4439, 0.9071, 0.1796], ["H", "2i", 0.482, 0.2597, 0.1609], ["O", "2i", 0.0518, 0.5698, 0.2003], ["O", "2i", 0.2556, 0.3373, 0.346], ["O", "2i", 0.4136, 0.6419, 0.6415], ["N", "2i", 0.3279, 0.5704, 0.2516], ["Br", "2i", 0.2083, 0.025, 0.8979]], "relaxed_in": "r²SCAN+rVV10", "starting_structure": "a measured one from the Crystallography Open Database"}, "ground_state": {"method": "r²SCAN+rVV10", "program": "dft", "energy_above_hull_meV_per_atom": 197, "magnetic_order": "none"}, "notes_on_the_results": {"notes": ["Holes, whose edge lies at the zone-boundary point k = (0.5, 0, −0.5): 59 mₑ along b, 340 at 13° from [10−1] and 470 at 19° from [1−11], with a harmonic mean of 140. Their density-of-states mass, with all bands and valleys, is 23.9 mₑ. At the edge's own wavevector, the next band lies 0.07 eV lower. Among the states within 0.1 eV of the edge, that vertical distance falls to about 0.01 eV.", "HSE06 puts the valence top at zone-boundary point k = (0.5, 0.5, 0), so the holes' masses may differ from these.", "The remaining notes are on the crystal's structure and ground state.", "Its volume ends 6% smaller than in the measured structure from which it began. The calculation leaves out thermal and zero-point expansion."], "on_the_method": {"known_error": "We have no test on crystals of molecules or on bands as narrow as its electrons' and holes', whose masses depend strongly on the functional, and whose real carriers often hop as small polarons."}}, "run_times": {"this_property": ["r²SCAN+rVV10 single point with band energies, 6 runs (66 atoms, 18 k-points): from 7 s (bands at 7 k-points) to 46 s (bands at 320 k-points) on 16 vCPUs, summing to 2.8 min.", "BoltzTraP2, band interpolation and Boltzmann transport (66 atoms, 5 bands, 320 irreducible k-points): 3 s on 4 vCPUs (AMD EPYC).", "Together these used 45 vCPU-minutes."]}}